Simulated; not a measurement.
{"material": "Hf0.5Zr0.5O2 with Ge on 6.25% of the cation sites, as a (111) film at +2% biaxial strain", "series": ["Hf0.5Zr0.5O2 with 2 X on cation sites, in a cell of 32 formula units, as a (111) film at +2% strain: the element X changes", "Hf0.5Zr0.5O2 with 2 Ge on cation sites, in a cell of 32 formula units, as a (111) film: the strain changes", "Fluorite oxides with 2 Ge on cation sites, in a cell of 32 formula units, as a (111) film at +2% strain: the host changes", "Hf0.5Zr0.5O2 with n Ge on cation sites, in a cell of 32 formula units, as a (111) film at +2% strain: the number n changes"], "method": "Plane-wave PAW DFT in our DFT code, with static nuclei, in a neutral periodic cell of 32 formula units, Hf15Zr15Ge2O64. Structures were searched with the learned potential PET-MAD, which also proposed the steps, and relaxed on r²SCAN+rVV10's forces at the k-point (¼, ¼, ¼). Values in r²SCAN, PBEsol and LDA are each relaxed again in that functional, on its own lattice, and HSE06's are single points on the r²SCAN+rVV10 structures. Energies, gaps and charges are taken on four k-points that include Γ, after a search for lower electronic states, which also tries spin in the main method, and in the others if the gap is narrow. A gap is between the last filled and the first empty level there, a defect's included. The smooth cutoff is centred at 570 eV, or 510 eV in HSE06. The film is a bulk cell with no surfaces, whose plane is held at this strain from the same composition's stress-free polar phase (positive is tensile). It can stretch and shear out of that plane. The polar phase's long axis is a, its polar and spacer layers alternate along b, and its polar axis is c. Space groups are those of the pure oxides. The starting state was tested for a plateau by relaxing its atoms further, towards 0.001 eV/Å, and then its cell if they moved, and any fall of over 0.5 meV per formula unit was kept. The reversed states and any minimum on a route weren't tested so. The cations are in one fixed quasi-random arrangement. Coordinations are Hoppe's effective ones, with their weighted bond lengths. The dopants' and vacancies' sites aren't searched again in the reversed state, so it can differ in energy. Uniform reversal is a climbing elastic band on which the rows of anions along c are held in step, as is the ions' net shift along a and b. The atoms are otherwise free. A barrier is its top over the starting state. That top wasn't tested for a second unstable direction, so a lower way may lie beside it. The polarisation is half the charge that a reversal moves along c, by Berry phases. Those phases, and the images' and the reversed state's energies, are at (¼, ¼, ¼). The steepest slope is the field along c at which the band's own path would run downhill throughout. Nothing is relaxed in a field, so it only estimates the intrinsic coercive field. Real films switch by nuclei and moving walls, at lower fields. The free path holds no atoms, and its barrier depends on the cell's size. It was searched with PET-MAD, on which its way between the saddles rests. The other methods have only the saddle that is highest in the main one.", "known_errors": ["The checks against measurements give mean differences, for r²SCAN+rVV10 unless another method is named. Our marks were set beforehand. A value's is in brackets, and changes between compositions or stresses have to be within 50% of their size, with 80% going the right way.", "The polarisation by the tetragonal route, against spontaneous ones inferred from Y-doped HfO2 films: 12% off on 3 values (mark 20%). This met our marks.", "That polarisation, against √3 times the remanent one of (111) HfO2 films with Ce, Y or Zr: 2.1 times as large on 5 values (mark 20%); the changes are 46% off; 2 of 2 go the right way. This missed our marks. A remanent value counts only the part of a film that is polar and switches.", "The steepest slope of a uniform reversal's energy against its polarisation, on the route where it's least, against the coercive fields along c of (111) HfO2 films with Ce, Y or Zr: 7.7 times as large on 5 values (mark 50%). This missed our marks. Films switch by nuclei and moving walls.", "Barriers have no measured values. Other dopants weren't checked, nor the effects of vacancies or strain.", "VASP's r²SCAN+rVV10 differs by 4% on 22 barriers (of 74 meV per formula unit on average).", "In undoped crystals, on 24 barriers (of 106 meV per formula unit on average), the differences from the RPA are 5% for r²SCAN+rVV10, 7% for r²SCAN, 5% for PBEsol, 9% for LDA and 12% for HSE06.", "The free path is searched twice, the second time harder, and the lower sound one is kept. ", "Our DFT code warns that the Berry phases' mesh is coarse, but 2×2×4 k-points changed 15 polarisations by 0.3% at most.", "Another quasi-random arrangement of the dopants changed 48 uniform barriers by 11% on average, and 37 meV per formula unit at most."], "starting_state": {"r²SCAN+rVV10": {"a_b_c_A": [5.331, 5.051, 5.073], "angles_deg": [91.7, 91.4, 91.3], "volume_per_cation_site_A3": 34.12, "by_element": {"Ge": {"coordination": 5.6, "bond_A": 1.922, "bader_charge_e": 2.52}, "Hf": {"coordination": 6.3, "bond_A": 2.119, "bader_charge_e": 2.73}, "Zr": {"coordination": 6.4, "bond_A": 2.141, "bader_charge_e": 2.69}, "O": {"bond_A": 2.112, "bader_charge_e": -1.35}}, "mean_anion_shifts_from_fluorite_A": {"tetragonal_along_a": 0.399, "polar_along_c": 0.207, "antipolar_along_c": 0.259}, "mean_stress_in_the_plane_GPa": 4.8}, "gap_eV": {"r²SCAN+rVV10": 4.44, "HSE06": 5.59}}, "uniform_reversal": {"by the tetragonal structure": {"motion": "The threefold oxygens go back through their fluorite sites, and the same layers end polar.", "polarisation_uC_per_cm2": {"r²SCAN+rVV10": 37.5, "r²SCAN": 33.4, "PBEsol": 38.9, "LDA": 42.8}, "steepest_slope_as_a_field_there_and_back_MV_per_cm": {"r²SCAN+rVV10": [10.8, 6.0], "r²SCAN": [12.1, 5.5], "PBEsol": [10.1, 6.0], "LDA": [10.1, 6.7]}, "r²SCAN+rVV10": {"tetragonal_minimum": "a distorted one, in which only 37% of the Hf and Zr that could have eight bonds keep them", "note": "A structure on the way lies below both polar states, so they're only metastable against it.", "polarisation_normal_to_the_film_uC_per_cm2": 21.4, "anions'_mean_travel_against_the_cations_A": 0.417, "effective_charge_of_an_anion_over_that_travel_e": -1.92, "images": {"charge_switched_uC_per_cm2": [0.0, 5.5, 10.6, 14.7, 23.8, 31.1, 37.1, 42.0, 48.2, 54.8, 60.7, 69.0, 75.0], "largest_force_left_eV_per_A": 0.04}}, "top": {"r²SCAN+rVV10": {"a_b_c_A": [5.305, 5.081, 5.073], "angles_deg": [91.3, 91.7, 91.3], "volume_per_cation_site_A3": 34.15, "by_element": {"Ge": {"coordination": 4.0, "bond_A": 1.811, "bader_charge_e": 2.48}, "Hf": {"coordination": 6.0, "bond_A": 2.107, "bader_charge_e": 2.73}, "Zr": {"coordination": 6.2, "bond_A": 2.131, "bader_charge_e": 2.69}, "O": {"coordination": 2.9, "bond_A": 2.087, "bader_charge_e": -1.35}}, "mean_anion_shifts_from_fluorite_A": {"tetragonal_along_a": 0.376, "polar_along_c": -0.128, "antipolar_along_c": -0.144}, "mean_stress_in_the_plane_GPa": 3.0}, "gap_eV": {"r²SCAN+rVV10": 4.53, "HSE06": 5.67}}}, "with the layers changing roles": {"motion": "The spacer layers turn polar as the polar ones turn into spacers. Halfway is the Pbcn structure, or the tetragonal one where the antipolar shift vanishes.", "HSE06_along_the_band": {"about": "The r²SCAN+rVV10 top is image 8, where the start is 0. HSE06 was run on each inner image whose r²SCAN+rVV10 energy over the start is positive and exceeds 80% of HSE06's at that top, and its highest counts as its top. Its own path wasn't relaxed."}, "another_way": "In r²SCAN+rVV10 this band keeps an antipolar shift halfway, as the Pbcn structure does. A second band to the same state, begun by the tetragonal structure, has a barrier of 18.9 meV per formula unit. So this route's other values aren't for the lowest way to that state. It's also under the other routes' barriers to reversal.", "polarisation_uC_per_cm2": {"r²SCAN+rVV10": 36.9, "r²SCAN": 32.6, "PBEsol": 38.3, "LDA": 42.3}, "steepest_slope_as_a_field_there_and_back_MV_per_cm": {"r²SCAN+rVV10": [8.3, 8.4], "r²SCAN": [5.1, 5.1], "PBEsol": [9.4, 9.5]}, "no_field": "In LDA the band takes another way, or is too irregular for one.", "antipolar_shift_near_halfway_A": {"r²SCAN+rVV10": 0.33, "r²SCAN": 0.34, "PBEsol": 0.33, "LDA": 0.03}, "r²SCAN+rVV10": {"polarisation_normal_to_the_film_uC_per_cm2": 21.0, "anions'_mean_travel_against_the_cations_A": 0.411, "effective_charge_of_an_anion_over_that_travel_e": -1.91, "images": {"charge_switched_uC_per_cm2": [0.0, 6.4, 13.2, 20.0, 26.0, 30.9, 36.8, 41.2, 45.0, 53.0, 60.2, 67.2, 73.8], "largest_force_left_eV_per_A": 0.03}}, "top": {"r²SCAN+rVV10": {"a_b_c_A": [5.499, 5.001, 5.14], "angles_deg": [91.5, 88.8, 89.9], "volume_per_cation_site_A3": 35.32, "by_element": {"Ge": {"coordination": 5.7, "bond_A": 1.916, "bader_charge_e": 2.55}, "Hf": {"coordination": 5.8, "bond_A": 2.086, "bader_charge_e": 2.74}, "Zr": {"coordination": 5.8, "bond_A": 2.104, "bader_charge_e": 2.7}, "O": {"coordination": 2.8, "bond_A": 2.078, "bader_charge_e": -1.35}}, "mean_anion_shifts_from_fluorite_A": {"tetragonal_along_a": 0.489, "polar_along_c": -0.047, "antipolar_along_c": 0.309}, "mean_stress_in_the_plane_GPa": 2.1}, "gap_eV": {"r²SCAN+rVV10": 4.65, "HSE06": 5.8}}}, "across the cation planes": {"motion": "The threefold oxygens go on through a plane of cations, by the Pbcm structure. That moves charge the opposite way to the other two routes.", "polarisation_uC_per_cm2": {"r²SCAN+rVV10": 83.0, "r²SCAN": 86.6, "PBEsol": 81.7, "LDA": 79.7}, "steepest_slope_as_a_field_there_and_back_MV_per_cm": {"r²SCAN+rVV10": [20.5, 17.9], "r²SCAN": [21.4, 19.0], "PBEsol": [20.4, 18.0], "LDA": [20.9, 18.6]}, "r²SCAN+rVV10": {"polarisation_normal_to_the_film_uC_per_cm2": 47.4, "anions'_mean_travel_against_the_cations_A": 0.867, "effective_charge_of_an_anion_over_that_travel_e": -2.04, "images": {"charge_switched_uC_per_cm2": [0.0, 6.0, 15.1, 28.8, 44.3, 63.3, 83.9, 102.2, 119.5, 135.6, 149.5, 156.5, 166.0], "largest_force_left_eV_per_A": 0.04}}, "top": {"r²SCAN+rVV10": {"a_b_c_A": [5.302, 5.007, 5.065], "angles_deg": [92.3, 91.9, 92.2], "volume_per_cation_site_A3": 33.54, "by_element": {"Ge": {"coordination": 4.7, "bond_A": 1.877, "bader_charge_e": 2.46}, "Hf": {"bond_A": 2.123, "bader_charge_e": 2.72}, "Zr": {"bond_A": 2.142, "bader_charge_e": 2.68}, "O": {"coordination": 2.9, "bond_A": 2.098, "bader_charge_e": -1.34}}, "mean_anion_shifts_from_fluorite_A": {"tetragonal_along_a": 0.342, "polar_along_c": 0.643, "antipolar_along_c": 0.644}, "mean_stress_in_the_plane_GPa": 8.2}, "gap_eV": {"r²SCAN+rVV10": 4.05, "HSE06": 5.13}}}}, "easiest_uniform_route": {"r²SCAN+rVV10": "with the layers changing roles", "r²SCAN": "with the layers changing roles", "note": "r²SCAN+rVV10 counts the second band with the layers changing roles. The other methods have only the first bands."}, "r²SCAN+rVV10_structure_at_the_top_by_the_tetragonal_structure": {"cell_A": [[10.608, -0.077, -0.158], [-0.159, 10.159, -0.158], [-0.159, -0.077, 10.145]], "fractional_positions": {"Ge": "0.0038 0.9962 0.0242; 0.2529 0.4955 0.2649", "Hf": "0.9914 0.0101 0.5331; 0.0127 0.2439 0.7810; 0.9828 0.5102 0.5303; 0.0010 0.7592 0.2726; 0.2389 0.2450 0.5178; 0.2322 0.7341 0.5165; 0.5181 0.2497 0.2755; 0.5050 0.2508 0.7725; 0.4946 0.5081 0.0262; 0.4854 0.4995 0.5231; 0.5229 0.7488 0.2686; 0.7569 0.0109 0.7694; 0.7388 0.2433 0.0139; 0.7398 0.2401 0.5210; 0.7368 0.7461 0.0183", "Zr": "0.0078 0.2477 0.2659; 0.9934 0.5003 0.0277; 0.0128 0.7504 0.7837; 0.2625 0.9924 0.2651; 0.2588 0.9938 0.7657; 0.2451 0.2419 0.0323; 0.2510 0.4956 0.7685; 0.2496 0.7343 0.0237; 0.4918 0.0100 0.0194; 0.4845 0.0054 0.5211; 0.5085 0.7442 0.7671; 0.7627 0.9950 0.2640; 0.7637 0.4951 0.2700; 0.7591 0.5036 0.7719; 0.7348 0.7437 0.5293", "O": "0.1622 0.1333 0.1750; 0.0907 0.1370 0.4169; 0.1436 0.1244 0.6630; 0.0961 0.1070 0.9251; 0.0812 0.3461 0.1019; 0.1728 0.3697 0.3524; 0.0815 0.3626 0.6191; 0.1712 0.3446 0.8651; 0.1573 0.6073 0.1628; 0.0774 0.6388 0.4134; 0.1395 0.6202 0.6544; 0.1044 0.6142 0.9069; 0.0878 0.8734 0.1187; 0.1667 0.8589 0.3683; 0.0838 0.8666 0.6316; 0.1776 0.8483 0.8707; 0.4038 0.1445 0.1431; 0.3445 0.1205 0.4014; 0.3910 0.1390 0.6449; 0.3490 0.1307 0.8969; 0.3311 0.4110 0.1323; 0.4191 0.3684 0.3847; 0.3320 0.3942 0.6218; 0.4150 0.3889 0.8784; 0.4080 0.6534 0.1304; 0.3288 0.6063 0.3832; 0.3886 0.6406 0.6302; 0.3527 0.6326 0.8863; 0.3361 0.9013 0.1042; 0.4198 0.8821 0.3612; 0.3266 0.8951 0.6064; 0.4257 0.8966 0.8574; 0.6544 0.1163 0.1368; 0.5994 0.1111 0.3896; 0.6424 0.1125 0.6397; 0.6015 0.1175 0.8863; 0.5882 0.3662 0.1283; 0.6708 0.3578 0.3762; 0.5813 0.3583 0.6263; 0.6644 0.3648 0.8780; 0.6525 0.6184 0.1488; 0.5870 0.6165 0.4005; 0.6395 0.6145 0.6511; 0.6003 0.6189 0.8996; 0.5921 0.8656 0.1166; 0.6744 0.8536 0.3676; 0.5773 0.8546 0.6122; 0.6756 0.8577 0.8626; 0.9144 0.0983 0.1336; 0.8463 0.1435 0.3821; 0.8923 0.1434 0.6412; 0.8493 0.1525 0.8828; 0.8435 0.3675 0.1286; 0.9253 0.3986 0.3685; 0.8256 0.4000 0.6127; 0.9207 0.4006 0.8606; 0.9062 0.6123 0.1620; 0.8375 0.6318 0.4044; 0.8902 0.6413 0.6564; 0.8552 0.6380 0.9060; 0.8435 0.8555 0.1436; 0.9209 0.9017 0.3772; 0.8331 0.8990 0.6238; 0.9247 0.9058 0.8890"}}, "notes_on_the_results": {"doubts": ["In LDA the band with the layers changing roles settled on another way than in r²SCAN+rVV10, so its top (20.6 meV per formula unit) isn't counted as this route's barrier."]}, "run_times": ["tighter r²SCAN+rVV10 relaxations of the phases in our DFT code, 6 runs (96 atoms): 62 to 115 s each on 8 vCPUs (AMD EPYC, Intel Xeon).", "one route's r²SCAN+rVV10 relaxations and elastic bands in our DFT code, with starts and steps from PET-MAD, 5 runs (96 atoms): 503 to 1,074 s each on 8 vCPUs (AMD EPYC, Intel Xeon).", "a search for paths with PET-MAD, and its r²SCAN+rVV10 saddles in our DFT code, 2 runs (96 atoms): 1,359 to 1,670 s each on 16 vCPUs (AMD EPYC, Intel Xeon).", "r²SCAN+rVV10 single points in our DFT code, with a search for lower electronic states and Bader charges (96 atoms): 1,526 s on 8 vCPUs (Intel Xeon).", "the phases, bands and saddle relaxed again in r²SCAN, in our DFT code, with steps from PET-MAD (96 atoms): 1,821 s on 8 vCPUs (AMD EPYC).", "tighter r²SCAN relaxations of the phases in our DFT code (96 atoms): 411 s on 8 vCPUs (Intel Xeon).", "r²SCAN single points in our DFT code, with a search for lower electronic states (96 atoms): 873 s on 8 vCPUs (AMD EPYC).", "the phases, bands and saddle relaxed again in PBEsol, in our DFT code, with steps from PET-MAD (96 atoms): 1,108 s on 8 vCPUs (Intel Xeon).", "tighter PBEsol relaxations of the phases in our DFT code (96 atoms): 197 s on 8 vCPUs (Intel Xeon).", "PBEsol single points in our DFT code, with a search for lower electronic states (96 atoms): 225 s on 8 vCPUs (Intel Xeon).", "the phases, bands and saddle relaxed again in LDA, in our DFT code, with steps from PET-MAD (96 atoms): 3,033 s on 8 vCPUs (Intel Xeon).", "tighter LDA relaxations of the phases in our DFT code (96 atoms): 187 s on 8 vCPUs (Intel Xeon).", "LDA single points in our DFT code, with a search for lower electronic states (96 atoms): 454 s on 8 vCPUs (Intel Xeon).", "HSE06 single points in our DFT code, with a search for lower electronic states (96 atoms): 2,889 s on 16 vCPUs (Intel Xeon).", "r²SCAN+rVV10 single points in our DFT code, with a search for lower electronic states and Berry phases (96 atoms): 1,951 s on 8 vCPUs (Intel Xeon).", "r²SCAN single points in our DFT code, with a search for lower electronic states and Berry phases (96 atoms): 2,462 s on 8 vCPUs (Intel Xeon).", "PBEsol single points in our DFT code, with a search for lower electronic states and Berry phases (96 atoms): 484 s on 8 vCPUs (Intel Xeon).", "LDA single points in our DFT code, with a search for lower electronic states and Berry phases (96 atoms): 466 s on 8 vCPUs (Intel Xeon).", "r²SCAN+rVV10 single points in our DFT code, with a search for lower electronic states (96 atoms): 379 s on 8 vCPUs (Intel Xeon).", "HSE06 single points in our DFT code, with a search for lower electronic states (96 atoms): 93 s on one H100."]}